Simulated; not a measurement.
{"formula": "PtSe2", "space_group": "P-3m1", "property": "the optical frequencies, with the atoms that move in each", "method": {"name": "lattice dynamics at Γ, starting from the crystal as relaxed in B3LYP", "program": "our DFT code", "run_in": "B3LYP", "as_run": ["Our DFT code calculated the vibrations at Γ by perturbation theory in B3LYP, for the relaxed crystal."], "in_general": "The harmonic frequencies at the zone centre of the primitive cell are calculated in the ground state's own method and magnetic order, for a metal or an insulator. They leave out the longitudinal shift, anharmonicity and the rest of the zone, so they can't show that a crystal is stable. Against 15 or more crystals' measurements, r²SCAN's and HSE06's highest frequency was typically 2 or 3% off, more if soft. Our DFT code gives the force constants, or VASP the forces on displaced atoms, from which our own scripts take them. The scripts impose the crystal's symmetry and the acoustic sum rule, and find the modes."}, "notes": ["Our DFT code calculated the vibrations at Γ by perturbation theory in B3LYP, for the relaxed crystal."], "caution": "Some of these results are doubtful; see the notes after them.", "structure": {"cell": {"a": 3.757, "c": 9.894}, "sites": [["Pt", "1a", 0, 0, 0], ["Se", "2d", "1/3", "2/3", 0.1335]], "relaxed_in": "B3LYP", "starting_structure": "a measured one from the Crystallography Open Database"}, "values": {"lowest_optical_vibration_at_Γ_in_cm⁻¹": 176, "highest_vibration_at_Γ_without_the_longitudinal_shift_in_cm⁻¹": 231}, "notes_on_the_results": {"notes": ["Optical vibrations at Γ in cm⁻¹, each with the element that has the largest share of its kinetic energy: 176 (×2, 100% Se), 201 (100% Se), 216 (×2, 55% Se), 231 (55% Se). In a polar crystal these are the transverse frequencies.", "Each element's frequency in cm⁻¹, if one of its atoms moved in every primitive cell, all in step, with the other atoms held, as a root mean square over sites and directions: Pt 148 and Se 175. That leaves out the forces between an atom and its own copies, the nearest 3.8 Å away, so an atom that moved alone could be far faster. The root mean square of all the frequencies at Γ, with the three acoustic ones as zero, is 166 cm⁻¹."], "on_the_method": {"caveats": ["Its layers, chains or molecules are all but unbound in this functional, so its volume probably depends on where the relaxation stopped."]}}, "run_times": {"this_calculation": ["Our DFT code, B3LYP DFPT Γ-point phonons with their ground state (3 atoms, 144 k-points): 2.1 min on 32 vCPUs (Intel Xeon)."]}}